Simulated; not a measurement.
{"formula": "CsLiAg2Cl4", "space_group": "I-42m", "property": "spin–orbit splittings at the band edges", "method": {"name": "r²SCAN with spin–orbit coupling", "program": "dft", "known_error": "In our tests on 11 semiconductors with no atom heavier than tellurium, r²SCAN's split-off energies were typically 5% under the measured ones (in Carrier and Wei, arXiv:cond-mat/0403409), while its gaps are usually too narrow, and its spin splittings have had only one test against measurement (Sakano et al., arXiv:1205.3005)."}, "notes": ["The bands, and so the gap, were made self-consistent with spin–orbit coupling, with no atom moved.", "Coordinates of k are in the reciprocal axes of the conventional cell.", "The remaining notes are on the crystal's structure and ground state.", "r²SCAN+rVV10 puts Cu's and Ag's filled d levels too high, so such a compound's gap is typically 1 to 2 eV too narrow, and can close."], "structure": {"cell": {"a": 6.934, "c": 8.631}, "sites": [["Cs", "2a", 0, 0, 0], ["Li", "2b", 0, 0, 0.5], ["Ag", "4d", 0, 0.5, 0.25], ["Cl", "8i", 0.1921, 0.1921, 0.3398]], "relaxed_in": "r²SCAN+rVV10", "starting_structure": "a calculated one from the Alexandria database"}, "values": {"r²SCAN_gap_without_the_coupling_eV": 2.26, "r²SCAN_gap_with_the_coupling_eV": 2.24, "valence_top_at": "zone-boundary point k = (0, 0, 1)", "conduction_bottom_at": "Γ", "valence_spin_splitting_meV": 0, "valence_spin_splitting_coefficient_α_eV_Å": "under 0.05", "conduction_spin_splitting_meV": 0, "conduction_spin_splitting_coefficient_α_eV_Å": "under 0.05"}, "ground_state": {"method": "r²SCAN+rVV10", "program": "dft", "energy_above_hull_meV_per_atom": 53, "magnetic_order": "none"}, "notes_on_the_results": {"notes": ["Without the coupling, neither edge is a threefold level that lies clear of the other bands, so no split-off energy is given.", "Spins at the valence edge: the band's two branches lie within 1 meV of each other. Near the zone-boundary point k = (0, 0, 1) they have no splitting that is linear in k, or one with a coefficient under 0.05 eV Å. The fit gives about 0.046, which is too small to be resolved here.", "Spins at the conduction edge: the band's two branches lie within 1 meV of each other. Near Γ they have no splitting that is linear in k, or one with a coefficient under 0.05 eV Å. The fit gives about 0.021, which is too small to be resolved here."]}, "run_times": {"this_property": ["r²SCAN single point, 2 runs (8 atoms): 8 s (75 k-points) and 13 s (192 k-points) on 4 vCPUs (Intel Xeon).", "r²SCAN single point with band energies, 3 runs (8 atoms, 75 k-points): from 9 s (bands at 12 k-points) to 17 s (bands at 59 k-points) on 4 vCPUs (Intel Xeon), summing to 37 s.", "r²SCAN+SOC single point with band energies (8 atoms, 75 k-points, with a search for the band edges over many further k-points): 11 s on 16 vCPUs (AMD EPYC).", "Together these used 6.8 vCPU-minutes."]}}